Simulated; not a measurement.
{"formula": "Hf6FeGa2", "space_group": "P-62m", "property": "Bader charges", "method": {"name": "r²SCAN, with Bader's analysis of the density", "program": "our DFT code", "known_error": "In our tests on over 100 crystals, our DFT code's and VASP's mean charges of an element differed by 0.01 e in the median, and by about 0.3 e at most, in perchlorates, where our DFT code's match a calculation with all the electrons."}, "notes": ["A Bader charge is not an oxidation state: in a salt it's usually smaller, and in an alloy it also counts how the atoms share the space.", "Our own script averages the atoms' charges, and gives any maximum of the density on a bond between two like atoms of a non-metal or metalloid to those atoms.", "Electrons between the atoms, as in an electride, count as an atom's unless the density has a maximum there.", "The values leave out spin–orbit coupling.", "The remaining notes are on the crystal's structure and ground state.", "r²SCAN puts the magnetic metals Cr, Fe and Co too low in energy beside many of their compounds, so one that has been made can seem unstable, most of all where that element is among its competing phases.", "r²SCAN can give a metal moments that are too large, or that the real one lacks, and can choose the wrong order."], "caution": "The crystal's structure or ground state is in some doubt; see the notes after the results.", "values": {"mean_charges_e": {"Hf": 0.9, "Fe": -2.13, "Ga": -1.64}, "mean_basin_volumes_Å3": {"Hf": 17.6, "Fe": 20.3, "Ga": 23.3}}, "structure": {"cell": {"a": 7.726, "c": 3.338}, "sites": [["Hf", "3f", 0.3972, 0, 0], ["Hf", "3g", 0.749, 0, 0.5], ["Fe", "1a", 0, 0, 0], ["Ga", "2d", "1/3", "2/3", 0.5]], "relaxed_in": "r²SCAN", "starting_structure": "a calculated one from the Materials Project"}, "ground_state": {"method": "r²SCAN", "program": "our DFT code", "energy_above_hull_meV_per_atom": 33, "magnetic_order": "antiferromagnetic"}, "notes_on_the_results": {"notes": ["The remaining notes are on the crystal's structure and ground state.", "In its magnetic order, a distortion shifts atoms by up to 0.02 Å, which is averaged out in the structure that is given."]}, "run_times": {"this_property": ["Our DFT code, r²SCAN single point with Bader charges (18 atoms, 360 k-points, spin-polarised): 5.7 min on 16 vCPUs (AMD EPYC)."]}}